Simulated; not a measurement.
{"formula": "Zn3InGaO6", "space_group": "R3m", "property": "self-trapping of a carrier as a small polaron", "of": {"carrier": "hole"}, "method": {"name": "r²SCAN supercell at one k-point, searched from several distortions in PBEsol, with the carrier's self-interaction avoided by taking its energy from an orbital of the distorted, neutral cell and its forces from a run with a twentieth of it", "program": "VASP 6.6.1, with our DFT code for the permittivities", "known_error": "In 34 cases in oxides and halides, of which only three were free holes, it agreed with measurement on whether a carrier traps itself."}, "notes": ["Only a few of the crystal's bonds and sites were distorted, so a trap elsewhere isn't ruled out.", "The remaining notes are on the crystal's structure and ground state.", "The gap of an oxide of Zn, Cd, In or tetravalent Sn in r²SCAN is often half the real one."], "structure": {"cell": {"a": 3.288, "c": 41.393}, "sites": [["Zn", "3a", 0, 0, 0], ["Zn", "3a", 0, 0, 0.1243], ["Zn", "3a", 0, 0, 0.5197], ["In", "3a", 0, 0, 0.2599], ["Ga", "3a", 0, 0, 0.3955], ["O", "3a", 0, 0, 0.0624], ["O", "3a", 0, 0, 0.1719], ["O", "3a", 0, 0, 0.3481], ["O", "3a", 0, 0, 0.4431], ["O", "3a", 0, 0, 0.5671], ["O", "3a", 0, 0, 0.9528]], "relaxed_in": "r²SCAN", "starting_structure": "a calculated one from the Materials Project"}, "values": {"trapping_energy_eV": 0.0}, "ground_state": {"method": "r²SCAN", "program": "our DFT code", "energy_above_hull_meV_per_atom": 14, "magnetic_order": "none"}, "notes_on_the_results": {"notes": ["The supercell has 99 atoms, and its images lie 9.9 Å apart. In that cell, at one mean-value k-point, away from Γ, VASP relaxed six starting distortions with PBEsol, and then with r²SCAN the lowest that stayed localised and the likeliest that didn't. In r²SCAN, at that k-point, the undistorted cell's highest filled orbital is 63% on O and 36% on Zn, counting only what lies within spheres about the atoms.", "No self-trapped hole was found. PBEsol kept the hole on and around one O (one with 1 Ga and 3 Zn neighbours), but in r²SCAN it spread too far to count as localised. So the trapping energy is given as 0. A large polaron, wider than the cell, isn't ruled out.", "A starting distortion around a single atom was calculated for O and Zn, and for no other element. A lower state may have been missed, since the starting structures covered two of the six sites of O and two of the three sites of Zn. The valence-band top is mixed with Zn's 3d levels, which r²SCAN puts too high. That favours a free hole, so a hole that would trap itself may have been missed."]}, "run_times": {"this_property": ["Our DFT code, r²SCAN single point (11 atoms, 100 k-points): 7 s on 4 vCPUs (Intel Xeon Platinum 8488C).", "Our DFT code, r²SCAN DFPT Γ-point phonons, permittivity and Born charges with their ground state (11 atoms, 128 k-points, further k-points of its own for the field's response): 62 s on 16 vCPUs (AMD EPYC).", "pydefect, finite-size charge corrections, 6 runs: 2 to 4 s each on 4 vCPUs, summing to 15 s."]}}